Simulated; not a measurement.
{"formula": "Ti6NiP2", "space_group": "P-62m", "property": "electric field gradients and quadrupole couplings", "method": {"name": "r²SCAN", "program": "our DFT code", "known_error": "In our tests on 74 crystals, 83 quadrupole couplings of various elements lay typically 10% from the measured ones, and within 25% four times in five, though small ones can be far off."}, "notes": ["The gradients are for atoms at rest. Vzz is the tensor's principal value of largest size. A coupling is the size of eQVzz/h, for the isotope's tabulated quadrupole moment Q (Stone, IAEA, INDC(NDS)-0833, 2021). A site's number counts its element's sites in the structure's order.", "The gradient at Ni is less sure than the known error says. In our repeats of gradients over 0.3 × 10²¹ V/m² that passed our other checks, our DFT code's and VASP's sizes differed by over a quarter at 17 of 48 sites of Ni and 12 of 44 of Ir, against 4% of all others."], "caution": "Some of these results are doubtful; see the notes after them.", "structure": {"cell": {"a": 6.788, "c": 3.322}, "sites": [["Ti", "3f", 0.4145, 0, 0], ["Ti", "3g", 0.7451, 0, 0.5], ["Ni", "1a", 0, 0, 0], ["P", "2d", "1/3", "2/3", 0.5]], "relaxed_in": "r²SCAN", "starting_structure": "a calculated one from the Open Quantum Materials Database"}, "values": {"sites": {"Ti1": {"Vzz_1e21_V_per_m2": -3.29, "asymmetry": 0.55, "Vzz_axis": "at right angles to c (towards a neighbouring Ni)", "isotope": "49Ti", "quadrupole_coupling_size_MHz": 19.7, "highest_NQR_line_MHz": 4.08}, "Ti2": {"Vzz_1e21_V_per_m2": 1.69, "asymmetry": 0.58, "Vzz_axis": "at right angles to c", "isotope": "49Ti", "quadrupole_coupling_size_MHz": 10.1, "highest_NQR_line_MHz": 2.08}, "Ni": {"Vzz_1e21_V_per_m2": 7.56, "asymmetry": 0.0, "isotope": "61Ni", "quadrupole_coupling_size_MHz": 29.6, "highest_NQR_line_MHz": 14.8}, "P": {"Vzz_1e21_V_per_m2": 0.74, "asymmetry": 0.0}}}, "ground_state": {"method": "r²SCAN", "program": "our DFT code", "energy_above_hull_meV_per_atom": 24, "magnetic_order": "none"}, "notes_on_the_results": {"notes": ["At Ni and P, a coarser mesh of k-points may change the gradient by up to a quarter, or by 0.04 × 10²¹ V/m² where it is small."]}, "run_times": {"this_property": ["Our DFT code, r²SCAN single point with electric field gradients (9 atoms, 3,600 k-points): 27 s on 16 vCPUs (AMD EPYC).", "Our DFT code, r²SCAN single point with electric field gradients (9 atoms, 1,900 k-points): 51 s on 4 vCPUs (AMD EPYC).", "Together these used 11 vCPU-minutes."]}}